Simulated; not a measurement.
{"formula": "Sr2OBrCl", "space_group": "C2/m", "property": "spin–orbit splittings at the band edges", "method": {"name": "r²SCAN with spin–orbit coupling", "program": "dft", "known_error": "In our tests on 11 semiconductors with no atom heavier than tellurium, r²SCAN's split-off energies were typically 5% under the measured ones (in Carrier and Wei, arXiv:cond-mat/0403409), while its gaps are usually too narrow, and its spin splittings have had only one test against measurement (Sakano et al., arXiv:1205.3005)."}, "notes": ["The bands, and so the gap, were made self-consistent with spin–orbit coupling, with no atom moved.", "The crystal has an inversion, which with time reversal keeps every level twofold, so no band's spins are split.", "Coordinates of k are in the reciprocal axes of the conventional cell.", "The remaining notes are on the crystal's structure and ground state.", "The gap in r²SCAN+rVV10 is typically 20 to 30% too narrow, by our tests."], "structure": {"cell": {"a": 15.252, "b": 4.113, "c": 10.916, "beta": 129.15}, "sites": [["Sr", "4i", 0.0183, 0, 0.3342], ["Sr", "4i", 0.318, 0, 0.9467], ["O", "4i", 0.1455, 0, 0.913], ["Br", "4i", 0.353, 0, 0.3614], ["Cl", "4i", 0.4125, 0, 0.7715]], "relaxed_in": "r²SCAN+rVV10", "starting_structure": "a calculated one from the Alexandria database"}, "values": {"r²SCAN_gap_without_the_coupling_eV": 4.04, "r²SCAN_gap_with_the_coupling_eV": 4.03, "valence_top_at": "near k = (1, 0.42, −0.5)", "conduction_bottom_at": "zone-boundary point k = (1, 0, 0)", "valence_spin_splitting_meV": 0, "valence_spin_splitting_coefficient_α_eV_Å": 0, "conduction_spin_splitting_meV": 0, "conduction_spin_splitting_coefficient_α_eV_Å": 0}, "ground_state": {"method": "r²SCAN+rVV10", "program": "dft", "energy_above_hull_meV_per_atom": 71, "magnetic_order": "none"}, "notes_on_the_results": {"notes": ["Without the coupling, neither edge is a threefold level that lies clear of the other bands, so no split-off energy is given."]}, "run_times": {"this_property": ["r²SCAN single point, 2 runs (10 atoms): 4 s (40 k-points) and 25 s (160 k-points) on 4 vCPUs.", "r²SCAN single point with band energies (10 atoms, 40 k-points, bands at 99 k-points): 7 s on 16 vCPUs (Intel Xeon).", "r²SCAN single point with band energies (10 atoms, 40 k-points, bands at 36 k-points): 20 s on 4 vCPUs (Intel Xeon).", "r²SCAN+SOC single point with band energies (10 atoms, 40 k-points, with a search for the band edges over many further k-points): 22 s on 16 vCPUs (Intel Xeon).", "Together these used 11 vCPU-minutes."]}}